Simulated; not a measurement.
{"subject": "Segregation of Zn to the coincidence interface of Mo(110) with Si-terminated 3C-SiC(111)", "series": ["Guests at the coincidence interface of Mo(110) with Si-terminated 3C-SiC(111), in which the guest changes", "Zn at the interfaces of Mo (bcc), in which the other material or the faces that meet changes"], "method": "Plane-wave PAW r²SCAN, at a cutoff of 450 eV, with no spin–orbit coupling, zero-point energy or entropy. The periodic cell has 150 sites and one guest for every 0.84 nm² of the interface, 8.2 Å from its images. Its size is fixed, and its second interface, whose atoms are held, is 13.0 Å away across the Mo. The learned potential PET-MAD proposed forms at the interface from 26 starts. r²SCAN relaxed 6 of those forms, mostly the likeliest to be lowest. The perfect crystal, in a cell of 128 sites, was searched likewise. The starts had the guest both on sites and in holes, and an atom that it replaces goes to the perfect crystal. A guest beside a vacancy wasn't tried, and a large one may lie lower there. Nor was it tried on the sites of the SiC or inside that, where it may lie lower. Relaxations ran to 0.015 eV/Å, looser than the program's default, on 5 k-points with a Gaussian smearing of 0.25 eV. Each energy is a single point on 30 k-points, at a smearing of 0.15 eV, with a search for lower electronic states, extrapolated to no smearing. In those the program solves a few k-points and interpolates to the rest, which isn't its default, and the search's trials take a coarser mesh. The other cells' meshes are about as dense. The other methods are such single points on r²SCAN's lowest structures, scaled to their own volume of Mo: PBEsol (390 eV, lengths × 0.9932) and RPBE (390 eV, lengths × 1.008). Neighbours are an element's atoms up to 1.25 times as far as its nearest. A segregation energy is a form's energy less that of the guest's lowest form in the perfect crystal, so a negative one means that the interface binds it. Whether the guest would dissolve or precipitate isn't tested.", "known_errors": "In our tests on 6 cases at interfaces, twice the area moved the lowest segregation energy by 0.04 eV on average (8% of the mean size, and at most 0.11 eV), and the change in the work of separation by 0.07 eV on average (8% of the mean size, and at most 0.18 eV). Harder searches on other potentials found a form over 0.05 eV lower, in the bulk or at the interface, in none of 20 random cases, and on the faces in 4 of 20. None of those tests had a compound wire or SiO2. ", "lab_check": "Too few measurements could be compared to pass or fail our segregation energies at interfaces. Against the only one, a loosely measured enthalpy at Al's interface with Al₂O₃, r²SCAN bound the guest too weakly, by 57% of the measured size.", "clean_interface": {"method": "r²SCAN", "surface_cells_of_wire_and_partner": [6, 5], "angle_between_their_shortest_lattice_vectors_deg": 19.5, "wire_strain_percent": 0, "partner_principal_strains_percent": [2.3, 0.2], "wire_thickness_A": 13.0, "partner_thickness_A": 10.2, "wire_atoms_in_a_full_layer": 12, "wire_atoms_added_at_the_interface": -2, "wires_outer_layers": [{"atoms": 10, "spacing_from_the_partners_first_layer_A": 1.9}], "pairs_across_the_interface": {"Mo-C": {"shortest_A": 2.52, "within_2.76_A": {"pairs_per_nm2": 11.9, "mean_A": 2.53}}, "Mo-Si": {"shortest_A": 2.52, "within_3.18_A": {"pairs_per_nm2": 35.6, "mean_A": 2.62}}}, "work_of_separation_J_m2": 4.15, "parted_face": "The faces keep the interface's own arrangement or number of atoms, so they aren't both perfect.", "work_of_adhesion_against_a_perfect_face_J_m2": 3.71, "work_of_parting_one_layer_within_the_wire_J_m2": 5.89, "found_by": "learned potentials' searches over translations and the number of the wire's atoms, with the lowest forms relaxed in r²SCAN. The orientation and termination were chosen, and the interface was kept sharp."}, "in_the_perfect_crystal": [{"form": "in place of Mo", "r²SCAN": {"site_without_the_guest": {"neighbours": "14 Mo at a mean 2.91 Å", "Voronoi_volume_A3": 15.6}, "guest_to_neighbours_A": {"Mo": [2.76, 2.76, 2.76, 2.76, 2.76, 2.76, 2.76, 2.76, 3.11, 3.11, 3.11, 3.11, 3.11, 3.11]}, "guest_Voronoi_volume_A3": 15.9, "largest_move_of_the_host_A": 0.04, "guest_Bader_charge_e": -0.15}}], "at_the_interface": [{"form": "in place of Mo, 3.2 Å from the plane", "such_places_per_nm2": 2.37, "r²SCAN": {"site_without_the_guest": {"neighbours": "7 Mo at a mean 2.69 Å", "Voronoi_volume_A3": 16.3}, "guest_to_neighbours_A": {"Mo": [2.55, 2.62, 2.64, 2.7, 2.74, 2.74, 2.75, 2.93, 3.03, 3.1, 3.13]}, "guest_Voronoi_volume_A3": 16.0, "largest_move_of_the_host_A": 0.11, "guest_Bader_charge_e": -0.31, "segregation_energy_eV": -0.11}}, {"form": "in place of Mo, 0.9 Å from the plane (the roomiest site)", "such_places_per_nm2": 2.37, "r²SCAN": {"site_without_the_guest": {"neighbours": "1 C at a mean 2.52 Å, 3 Si at a mean 2.62 Å and 8 Mo at a mean 3.00 Å", "Voronoi_volume_A3": 16.7}, "guest_off_that_site_A": 0.57, "guest_to_neighbours_A": {"Si": [2.44, 2.88, 3.04], "Mo": [2.57, 2.64, 2.72, 2.83, 2.87, 2.91], "C": [2.8]}, "guest_Voronoi_volume_A3": 16.9, "largest_move_of_the_host_A": 0.17, "guest_Bader_charge_e": -0.03, "segregation_energy_eV": -0.11}}, {"form": "in place of Mo, 0.9 Å from the plane", "such_places_per_nm2": 2.37, "r²SCAN": {"site_without_the_guest": {"neighbours": "5 Mo at a mean 2.85 Å, 3 Si at a mean 2.63 Å and 1 C at a mean 2.53 Å", "Voronoi_volume_A3": 16.7}, "guest_off_that_site_A": 0.34, "guest_to_neighbours_A": {"Mo": [2.52, 2.65, 2.77, 2.77, 2.96], "Si": [2.58, 2.61, 3.05], "C": [2.73]}, "guest_Voronoi_volume_A3": 17.3, "largest_move_of_the_host_A": 0.12, "guest_Bader_charge_e": 0.04, "segregation_energy_eV": -0.06}}, {"form": "in place of Mo, 3.1 Å from the plane", "such_places_per_nm2": 2.37, "r²SCAN": {"site_without_the_guest": {"neighbours": "13 Mo at a mean 2.90 Å", "Voronoi_volume_A3": 16.0}, "guest_to_neighbours_A": {"Mo": [2.69, 2.7, 2.74, 2.75, 2.77, 2.8, 2.83, 2.84, 2.87, 2.89, 3.09, 3.19, 3.34]}, "guest_Voronoi_volume_A3": 15.9, "largest_move_of_the_host_A": 0.12, "guest_Bader_charge_e": -0.23, "segregation_energy_eV": -0.03}}, {"form": "in place of Mo, 3.2 Å from the plane (the tightest site)", "such_places_per_nm2": 2.37, "r²SCAN": {"site_without_the_guest": {"neighbours": "13 Mo at a mean 2.90 Å", "Voronoi_volume_A3": 15.9}, "guest_to_neighbours_A": {"Mo": [2.64, 2.67, 2.68, 2.69, 2.76, 2.79, 2.81, 2.91, 3.01, 3.05, 3.08, 3.2, 3.27]}, "guest_Voronoi_volume_A3": 15.9, "largest_move_of_the_host_A": 0.07, "guest_Bader_charge_e": -0.22, "segregation_energy_eV": 0.05}}, {"form": "in place of Mo, 0.9 Å from the plane", "such_places_per_nm2": 2.37, "r²SCAN": {"site_without_the_guest": {"neighbours": "3 Mo at a mean 2.71 Å, 1 C at a mean 2.53 Å and 3 Si at a mean 2.62 Å", "Voronoi_volume_A3": 16.5}, "guest_off_that_site_A": 0.35, "guest_to_neighbours_A": {"Mo": [2.51, 2.64, 2.86, 2.87, 2.92, 2.94], "Si": [2.57, 2.62, 3.0], "C": [2.74]}, "guest_Voronoi_volume_A3": 16.8, "largest_move_of_the_host_A": 0.11, "guest_Bader_charge_e": 0.01, "segregation_energy_eV": 0.11}}], "lowest_form": {"segregation_energy_eV": {"r²SCAN": -0.11, "PBEsol": -0.09, "RPBE": -0.06}, "agreement": "The methods agree on the sign. In r²SCAN, PBEsol and RPBE the interface binds the guest. They span 0.05 eV, or 45% of the largest."}, "cohesion": {"method": "The cell is parted between its two materials by 13 Å of vacuum, with a dipole correction, and relaxed. The change in the work of separation is the guest's energy on the faces less that in its lowest form at the interface (Rice and Wang's measure), so a positive one strengthens it and a negative one embrittles it. This is ideal brittle parting, with no plasticity, and it matters only as far as the guest gathers there. r²SCAN relaxed 9 of the potential's forms on the faces. Some places that would also draw an added Mo atom out of the perfect crystal aren't counted for an added guest. The two materials stay joined at the cell's second interface.", "lab_check": "This sort missed its lab check, of the sign of a guest's effect on adhesion. With the guest in the lowest form that counted on either face, r²SCAN (in some cases r²SCAN+rVV10) had the right sign in 12 of 13 cases where it lowers a measured adhesion, and in 6 of 11 where it raises one (3 of 11 before we found values on oxides' faces unsound, and stopped counting them). With the guest kept on the wire's face those were 9 of 13 and 9 of 11. Most of the measurements are loose, and a bare face can be far more reactive than a real one.", "doubts": ["Some of these results are doubtful; see the notes after them."], "with_the_guest_on_the_face_of_the_wire": {"form": "in place of Mo, in the outermost plane of the face of Mo", "r²SCAN": {"site_without_the_guest": {"neighbours": "9 Mo at a mean 2.83 Å"}, "guest_to_neighbours_A": {"Mo": [2.73, 2.76, 2.77, 2.8, 2.82, 2.86, 3.0, 3.08, 3.12]}, "largest_move_of_the_host_A": 0.1, "guest_Bader_charge_e": -0.32, "change_in_work_function_eV": -0.07, "segregation_energy_eV": -1.33}, "change_in_work_of_separation_eV_per_guest": {"r²SCAN": -1.22, "PBEsol": -1.18, "RPBE": -1.24}, "at_this_coverage": {"r²SCAN": {"J_m2": -0.23, "percent_of_the_clean_work": -5.6}}, "agreement": "The methods agree on the sign. In r²SCAN, PBEsol and RPBE it lowers the work of separation of the interface. They span 0.06 eV, or 5% of the largest."}, "with_the_guest_on_the_face_of_the_other_material": {"form": "added, 1.8 Å beyond the outermost plane of the face of SiC", "r²SCAN": {"guest_to_neighbours_A": {"Si": [2.42, 2.43, 2.43], "C": [2.53]}, "largest_move_of_the_host_A": 0.31, "guest_Bader_charge_e": 0.17, "change_in_work_function_eV": -0.27, "segregation_energy_eV": -1.12}, "change_in_work_of_separation_eV_per_guest": {"r²SCAN": -1.01, "PBEsol": -1.52, "RPBE": -1.54}, "at_this_coverage": {"r²SCAN": {"J_m2": -0.19, "percent_of_the_clean_work": -4.6}}, "agreement": "The methods agree on the sign. In r²SCAN, PBEsol and RPBE it lowers the work of this parting, which isn't the easiest. They span 0.53 eV, or 34% of the largest."}, "notes_on_the_results": {"doubts": ["In r²SCAN, PBEsol and RPBE, on the faces, the cell without the guest is magnetic, and the guest can change its moments."]}}, "structure": {"about": "The lowest form at the interface, relaxed in r²SCAN, in Å, from the guest outwards. The interface is normal to z.", "cell": [[-2.729, 7.718, 0.0], [-10.914, 0.0, 0.0], [0.109, -0.55, 23.147]], "atoms": "Zn 0.00 0.00 0.00; Mo 0.68 -0.50 2.40; Mo -0.88 -1.32 -2.08; Mo 0.97 1.31 -2.08; Mo -0.88 2.54 0.27; Mo -2.73 -0.04 0.27; Mo 1.03 -2.53 0.21; Mo 2.74 -0.04 0.22; Mo -1.75 1.26 -1.99; Mo 1.86 -1.29 -2.02; Mo -1.65 -2.61 0.23; Mo 1.87 2.50 0.25; Mo -2.21 1.28 2.44; Mo 0.46 2.86 2.46; Mo -2.44 -1.88 2.47; Mo 0.04 -0.01 -4.25; Mo 0.35 -3.49 2.42; Mo 3.32 1.23 2.42; Mo 3.03 -1.83 2.45; Mo -3.59 -1.29 -2.02; Mo 0.05 3.84 -2.01; Mo -3.56 2.56 0.24; Mo 3.67 1.29 -2.04; Si -0.43 1.20 4.30; Mo 3.75 -2.68 0.22; Si -0.46 -1.88 4.30; Si 2.29 -0.33 4.35; C 0.47 -0.34 4.94; Mo -2.70 0.00 -4.25; Mo 0.96 -2.57 -4.24; Mo -0.87 2.57 -4.27; Mo 2.77 0.00 -4.26; Mo -2.66 3.83 -2.03; Mo -4.50 1.29 -2.03; Mo -4.44 -2.53 0.23; Mo 2.79 3.85 -2.03; Mo 4.60 -1.29 -2.04; Mo -1.78 -2.59 -4.26; Mo 1.86 2.57 -4.26; Mo -4.78 -0.47 2.44; Si -3.17 -0.34 4.37; Mo 5.41 0.04 0.17; C -2.25 1.20 4.95; Si 2.27 2.74 4.34; C 0.47 2.74 4.95; C -2.26 -1.89 4.97; Si 2.26 -3.42 4.34; C 3.21 1.20 4.95; C 0.46 -3.43 4.95; Si -3.19 2.74 4.34; Mo -3.59 2.56 -4.24; Mo 3.68 -2.58 -4.24; C 3.20 -1.88 4.97; Mo -5.00 2.81 2.44; Si -3.20 -3.43 4.35; Mo -0.90 -1.29 -6.47; Mo -4.51 -2.57 -4.24; Mo 0.96 1.30 -6.50; Mo -1.77 1.29 -6.46; Mo -6.33 2.58 0.23; Mo 1.87 -1.28 -6.46; Si 0.49 -0.35 6.84; Mo -5.42 -0.01 -4.23; Si 5.00 -1.89 4.32; Mo -5.41 3.84 -2.02; C -4.98 -0.35 4.97; Mo 5.80 -3.50 2.42; Si -2.23 1.19 6.85; Si 0.49 2.73 6.84; Si -5.88 1.19 4.33; Si -2.23 -1.90 6.85; Mo -3.59 -1.28 -6.46; Mo 0.02 3.87 -6.47; Mo 3.68 1.29 -6.46; C -4.99 2.74 4.96; C -1.31 -0.35 7.44; Si 3.22 1.19 6.85; C 1.41 1.19 7.45; Si 0.49 -3.44 6.84; Si 3.23 -1.90 6.85; C 1.41 -1.90 7.45; Mo -4.49 1.30 -6.50; Mo 4.56 -1.30 -6.47; Mo -2.72 3.85 -6.51; Mo 2.74 3.85 -6.51; Mo -6.32 2.57 -4.26; C -1.32 2.74 7.46; C -1.32 -3.45 7.45; C 5.91 -3.44 4.96; Si -4.97 -0.36 6.86; C 4.14 -0.35 7.45; C -4.05 1.19 7.46; Mo 0.09 0.02 -8.65; C -4.04 -1.90 7.45; Si -4.97 2.73 6.85; C 4.14 2.73 7.46; Mo 0.86 -2.57 -8.64; Mo -2.60 0.02 -8.71; Mo -0.86 2.58 -8.70; Mo 2.86 0.02 -8.71; C 4.14 -3.45 7.45; Mo 1.83 2.57 -8.65; Mo -5.44 3.87 -6.47; Mo -1.89 -2.56 -8.75; Si -1.30 -0.36 9.35; Si 1.42 1.18 9.36; Si 1.43 -1.91 9.35; Si 5.95 -3.44 6.85; Mo -3.63 2.57 -8.65; Mo 3.56 -2.56 -8.75; Si -1.31 2.73 9.37; Si -1.30 -3.45 9.35; C -0.40 1.19 9.98; C -0.39 -1.91 9.92; Mo -5.37 0.02 -8.65; C 2.36 -0.36 9.95; Si 4.16 -0.36 9.35; Si -4.03 1.18 9.37; Si -4.03 -1.91 9.36; C -3.10 -0.36 9.95; C 2.34 2.71 9.98; Si 4.15 2.73 9.37; C 0.44 0.16 -10.79; Si 4.16 -3.45 9.35; C -3.12 2.71 9.98; C 2.36 -3.45 9.97; C -2.31 1.72 -10.54; C -2.27 -1.35 -10.67; C -3.10 -3.45 9.97; Mo 6.32 -2.57 -8.64; Mo -6.32 2.58 -8.70; C 0.46 3.28 -10.57; C 3.15 1.72 -10.54; C 0.44 -2.89 -10.76; C 3.19 -1.35 -10.67; C 5.07 -1.91 9.92; Si -0.47 1.70 -11.24; Si -0.47 -1.36 -11.32; Si 2.23 0.17 -11.30; C -5.85 1.19 9.98; Si -3.23 0.17 -11.30; Si 2.24 -2.89 -11.25; C -5.02 0.16 -10.79; Si 2.26 3.28 -11.26; Si -3.21 -2.89 -11.25; C -5.00 3.28 -10.57; Si -3.20 3.28 -11.26; Si 4.99 -1.36 -11.32; C 5.90 -2.89 -10.76; Si -5.92 1.70 -11.24"}, "run_times": ["relaxations with the learned potential PET-MAD, which propose the guest's sites, 3 runs (128 to 150 atoms): 49 to 145 s each on 16 vCPUs (AMD EPYC, Intel Xeon).", "r²SCAN relaxation, 12 runs (128 to 150 atoms): 177 to 478 s each on 8 vCPUs (AMD EPYC, AMD EPYC 9755, Intel Xeon).", "r²SCAN single point, with a search for lower electronic states, in the DFT code, 8 runs (128 to 150 atoms): 340 to 843 s each on 16 vCPUs (AMD EPYC, Intel Xeon).", "r²SCAN single point, with a search for lower electronic states, in the DFT code, 3 runs (128 to 150 atoms): 38 to 99 s each on one H200.", "PBEsol stresses of the perfect crystal, for its lattice, in the DFT code (1 atoms): 5 s on 16 vCPUs (AMD EPYC).", "PBEsol single point, with a search for lower electronic states, in the DFT code, 2 runs (128 to 150 atoms): 279 to 791 s each on 16 vCPUs (Intel Xeon).", "PBEsol single point, with a search for lower electronic states, in the DFT code, 3 runs (128 to 150 atoms): 18 to 75 s each on one H200.", "RPBE stresses of the perfect crystal, for its lattice, in the DFT code (1 atoms): 4 s on 16 vCPUs (AMD EPYC).", "RPBE single point, with a search for lower electronic states, in the DFT code, 2 runs (128 to 150 atoms): 213 to 292 s each on 16 vCPUs (AMD EPYC).", "RPBE single point, with a search for lower electronic states, in the DFT code, 3 runs (128 to 150 atoms): 19 to 63 s each on one H200.", "r²SCAN relaxation, 2 runs (150 atoms): 17 to 28 s each on one H200.", "r²SCAN relaxation, 10 runs (150 to 151 atoms): 412 to 1,330 s each on 16 vCPUs (AMD EPYC, Intel Xeon, Intel Xeon 6975P-C).", "r²SCAN single point, with a search for lower electronic states, in the DFT code, 4 runs (150 to 151 atoms): 587 to 1,398 s each on 32 vCPUs (AMD EPYC, Intel Xeon).", "r²SCAN relaxation, 4 runs (150 to 151 atoms): 16 to 26 s each on one H100.", "r²SCAN single point, with a search for lower electronic states, in the DFT code, 4 runs (150 to 151 atoms): 79 to 95 s each on one H100.", "PBEsol single point, with a search for lower electronic states, in the DFT code, 3 runs (150 to 151 atoms): 60 to 107 s each on one H100.", "RPBE single point, with a search for lower electronic states, in the DFT code, 3 runs (150 to 151 atoms): 59 to 69 s each on one H100."]}